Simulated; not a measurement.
{"formula": "La6As2P3Se", "space_group": "C2/m", "property": "orbital make-up of the electronic states", "method": {"name": "r²SCAN+rVV10, with Löwdin's projections of the states", "program": "our DFT code", "known_error": "In our tests on 61 crystals, our DFT code and VASP agreed within 0.05 eV on a centre and 1 point on a share nine times in ten, but another choice of orbitals often changes a share by 10 to 60% of itself, and typically moves a centre by 0.1 eV, or by 0.3 for an early metal's d and 0.7 for a metal's p."}, "notes": ["Our DFT code projects the states on free atoms' orbitals, made orthogonal by Löwdin's method, and our own script averages over energy, so counts and shares are approximate.", "A shell's centre is the mean energy of the middle 80% of its filled states, over all its element's atoms, and its marks are the means around their 10% and 90% points. Its count includes its share of the bonds, so a formally empty shell has one too.", "Energies are from the Fermi level, and states are counted down to −12 eV, or −17 for La 5d, As 4s, As 4p, P 3p and Se 4p. A shell may have gaps between its marks, so its centre is a mean and needn't be a level. Weight in a distant band can pull a mark far out, and the centre too.", "Densities of states are of both spins, and are converged to about 5%, except beside narrow peaks and in dips. Those at the Fermi level are averaged over about 0.1 eV, so beside a steep edge they take in its tail.", "The rest of the states lies in shells that aren't named, such as most elements' outer s, or in no orbital, as between the atoms. Most metals' empty p shells aren't projected on, so their neighbours' counts and shares take in part of that weight.", "The d shell of La is wide enough to take in part of the neighbours' states, so its weight in the filled states and at the Fermi level can be too high.", "The f shell of La is empty in the free atom, so its count is mixed in from other states, and its weight in the filled states and at the Fermi level depends much on the projection.", "These states are calculated without spin–orbit coupling, which would split Se 4p."], "values": {"filled_shells": {"La 5d": {"electrons_per_atom": 1.9, "centre_eV": null, "lower_mark_eV": null, "upper_mark_eV": -1.2}, "La 4f": {"electrons_per_atom": 0.2, "centre_eV": -2.01, "lower_mark_eV": -5.0, "upper_mark_eV": -1.0}, "As 4s": {"electrons_per_atom": 1.5, "centre_eV": -10.14, "lower_mark_eV": -10.3, "upper_mark_eV": -9.6}, "As 4p": {"electrons_per_atom": 3.8, "centre_eV": -2.12, "lower_mark_eV": -3.1, "upper_mark_eV": -1.4}, "P 3p": {"electrons_per_atom": 3.9, "centre_eV": -2.31, "lower_mark_eV": -3.2, "upper_mark_eV": -1.6}, "Se 4p": {"electrons_per_atom": 4.5, "centre_eV": -3.88, "lower_mark_eV": -4.3, "upper_mark_eV": -2.6}}, "states_at_the_fermi_level_per_eV_per_atom": 0.2, "mean_states_per_eV_per_atom_in_ranges_from_the_fermi_level": {"−1.5 to 0 eV": 0.2, "−0.3 to 0 eV": 0.17, "0 to 0.3 eV": 0.28, "0 to 1.5 eV": 0.51}, "shares_at_the_fermi_level_percent": {"La 5d": 75, "La 4f": 9, "P 3p": 6, "As 4p": 5, "Se 4p": 1, "the rest": 3}, "states_at_the_fermi_level_per_eV_per_atom_of_its_element": {"La 5d": 0.31, "La 4f": 0.036, "As 4s": 0.001, "As 4p": 0.061, "P 3p": 0.049, "Se 4p": 0.035}}, "structure": {"cell": {"a": 18.787, "b": 4.306, "c": 8.627, "beta": 103.37}, "sites": [["La", "4i", 0.166, 0, 0.086], ["La", "4i", 0.1699, 0, 0.5813], ["La", "4i", 0.4986, 0, 0.7593], ["As", "4i", 0.3346, 0, 0.1689], ["P", "2a", 0, 0, 0], ["P", "4i", 0.3345, 0, 0.6661], ["Se", "2c", 0, 0, 0.5]], "relaxed_in": "r²SCAN+rVV10", "starting_structure": "a calculated one from the Alexandria database"}, "ground_state": {"method": "r²SCAN+rVV10", "program": "our DFT code", "energy_above_hull_meV_per_atom": 4, "magnetic_order": "none"}, "notes_on_the_results": {"notes": ["Part of La 5d lies far down, among the s bands, which pull its lower mark down to −8.5 eV, and can pull its centre too, which comes out at −2.90 eV, so neither is given as a value.", "Within 1.5 eV of the Fermi level the density of states, per eV and atom and averaged over about 0.1 eV, is highest (0.93) at the upper end of that range. Within 1.5 eV of the Fermi level it is lowest (0.010) at −0.80 eV."]}, "run_times": {"this_property": ["Our DFT code, r²SCAN+rVV10 single point with density of states (12 atoms, 405 k-points, 2,048-point k-mesh for the density of states): 2.4 min on 16 vCPUs (AMD EPYC)."]}}